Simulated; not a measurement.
{"material": "amorphous Y₂O₃ on SiGe", "family": "amorphous insulators on silicon, germanium and other cubic channels", "design": {"channel": "SiGe", "host": "Y", "guest": null, "share": 0.3, "nitrogen": 0}, "what": "one periodic stack of amorphous Y₂O₃ and SiGe(001), with two interfaces", "formula": "Y46Ge44O85Si44", "method": "A stack is periodic, with two abrupt interfaces on SiGe(001), and has no native oxide, interlayer, hydrogen or fixed charge. The insulator has just enough extra anions to take the electrons of the faces' cut bonds. The channel is an unstrained, ordered cell of eight atoms, and not a random alloy. The insulator was melted and quenched between the faces by the learned potential PET-MAD, with every mass set to 25 u, under restraints that keep the channel whole, its back bonds free of anions, the anions apart and the film unpolarised. Then r²SCAN relaxed it for up to about eight steps at one k-point, with the channel's inner planes held, and lined up the two sides by the potentials at their atoms. The insulator's edges are medians over 6 cells of the glass alone, which PET-MAD quenched and r²SCAN relaxed. They are from PBE0 with 1/ε∞ of exact exchange, in one snapshot of PET-MAD's zero-point and 300 K vibrations. The channel's edges are HSE06's at r²SCAN's lattice, with the valence edge raised as spin–orbit coupling raises r²SCAN's. The code is our DFT code, but for the channel's lattice and spin–orbit shift and the glass's ε∞, which are VASP's.", "check_against_measurements": {"summary": "This method failed its check, against internal photoemission from one group on 12 channels and photoemission from seven groups on silicon. Between channels, a change in the insulator's conduction edge over the channel's valence edge was 0.68 eV off (root mean square), where 0.5 was allowed and predicting no change gives 0.70. A change of insulator was 0.69 eV off for electrons, against 0.64, and 0.87 for holes, against 0.92. Without silica, both were about twice as far off as predicting no change. Against internal photoemission, the conduction edges of insulators other than silica lay 0.5 eV too low on silicon, on average, and 0.5 eV too high on germanium. Barriers for holes were 0.7 eV too high on average, and Al₂O₃'s and HfO₂'s on silicon 0.9 to 2.3 eV too high. Nine of the alloy channels weren't compared, SiGe among them. The channel's gap, which the barrier for electrons subtracts, is unchecked, as are the density, the permittivity and the bonds.", "properties": {}}, "caveats": ["The potential feels no long-range field, and it sets where the ions near the interface end up, and so the interface's dipole. Melting eight pairs again in r²SCAN moved their mean barriers by up to 0.7 eV, and the standard errors leave that out.", "A stack has a gap if r²SCAN gives it over 0.3 eV at its one k-point. The others are averaged in, and the mean is unsound if they are the majority.", "By our own rule, a cell is partly crystallised if its cations' strongest Bragg peak is over half a perfect crystal's. Glassy ones have 0.15 to 0.4 of it, and some lie between.", "The hybrid's gaps of these glasses can miss those of real films by about 2 eV either way. Silica's is 9.9 eV against a measured 8.9 (Afanas'ev and Stesmans, 2000)."], "this_stack": {"electron_barrier_ev": 2.091, "hole_barrier_ev": 2.492, "r2scan_gap_at_one_k_point_ev": 1.162}, "mean_of_all_stacks": {"electron_barrier_ev": 1.813, "hole_barrier_ev": 2.77, "percent_with_a_gap": 100.0}, "partly_crystallised": false, "strongest_bragg_peak_of_the_cations": 0.308, "mean_atom_of_the_channel_faces": {"bonds_to_insulator_anions": 2.0, "bonds_to_insulator_cations": 0.0, "bonds_along_the_face": 0.0, "share_with_under_four_bonds": 0.0}, "largest_force_left_ev_angstrom": 0.036, "quench_ps": 14.1, "structure_from_learned_potential": {"lattice_angstrom": [[11.106, 0.0, 0.0], [0.0, 11.106, 0.0], [0.0, 0.0, 31.218]], "sites_fractional": [["Si", 0.9825, 0.976, 0.4498], ["Ge", 0.2714, 0.271, 0.4488], ["Si", 0.0397, 0.5303, 0.4498], ["Ge", 0.2369, 0.7594, 0.4379], ["Si", 0.5292, 0.0203, 0.4462], ["Ge", 0.7389, 0.2378, 0.4486], ["Si", 0.48, 0.4858, 0.4485], ["Ge", 0.7674, 0.7613, 0.4434], ["Si", 0.1297, 0.3836, 0.4036], ["Ge", 0.3845, 0.1263, 0.4032], ["Si", 0.1103, 0.8846, 0.3972], ["Ge", 0.3826, 0.6277, 0.4015], ["Si", 0.6201, 0.3775, 0.4037], ["Ge", 0.8853, 0.1262, 0.4049], ["Si", 0.6254, 0.8792, 0.4006], ["Ge", 0.8902, 0.6204, 0.4024], ["Si", 0.007, 0.2532, 0.359], ["Ge", 0.249, 0.0062, 0.3572], ["Si", 0.0009, 0.7491, 0.3547], ["Ge", 0.2504, 0.5042, 0.3563], ["Si", 0.5044, 0.252, 0.3569], ["Ge", 0.7534, 0.0051, 0.357], ["Si", 0.506, 0.7517, 0.3567], ["Ge", 0.7489, 0.5006, 0.3586], ["Si", 0.1223, 0.125, 0.3113], ["Ge", 0.3778, 0.375, 0.3113], ["Si", 0.1223, 0.625, 0.3113], ["Ge", 0.3778, 0.875, 0.3113], ["Si", 0.6223, 0.125, 0.3113], ["Ge", 0.8778, 0.375, 0.3113], ["Si", 0.6223, 0.625, 0.3113], ["Ge", 0.8778, 0.875, 0.3113], ["Si", 0.0027, 0.0, 0.2668], ["Ge", 0.2472, 0.25, 0.2668], ["Si", 0.0027, 0.5, 0.2668], ["Ge", 0.2472, 0.75, 0.2668], ["Si", 0.5027, 0.0, 0.2668], ["Ge", 0.7472, 0.25, 0.2668], ["Si", 0.5027, 0.5, 0.2668], ["Ge", 0.7472, 0.75, 0.2668], ["Si", 0.1223, 0.375, 0.2223], ["Ge", 0.3778, 0.125, 0.2223], ["Si", 0.1223, 0.875, 0.2223], ["Ge", 0.3778, 0.625, 0.2223], ["Si", 0.6223, 0.375, 0.2223], ["Ge", 0.8778, 0.125, 0.2223], ["Si", 0.6223, 0.875, 0.2223], ["Ge", 0.8778, 0.625, 0.2223], ["Si", 0.0027, 0.25, 0.1779], ["Ge", 0.2472, 0.0, 0.1779], ["Si", 0.0027, 0.75, 0.1779], ["Ge", 0.2472, 0.5, 0.1779], ["Si", 0.5027, 0.25, 0.1779], ["Ge", 0.7472, 0.0, 0.1779], ["Si", 0.5027, 0.75, 0.1779], ["Ge", 0.7472, 0.5, 0.1779], ["Si", 0.1223, 0.125, 0.1334], ["Ge", 0.3778, 0.375, 0.1334], ["Si", 0.1223, 0.625, 0.1334], ["Ge", 0.3778, 0.875, 0.1334], ["Si", 0.6223, 0.125, 0.1334], ["Ge", 0.8778, 0.375, 0.1334], ["Si", 0.6223, 0.625, 0.1334], ["Ge", 0.8778, 0.875, 0.1334], ["Si", 0.0051, 1.0, 0.0874], ["Ge", 0.2489, 0.2483, 0.0879], ["Si", 0.0047, 0.4989, 0.0904], ["Ge", 0.2489, 0.7501, 0.0902], ["Si", 0.5072, 0.9993, 0.0895], ["Ge", 0.7437, 0.2532, 0.0878], ["Si", 0.5062, 0.4997, 0.0864], ["Ge", 0.75, 0.7486, 0.0871], ["Si", 0.1184, 0.3743, 0.045], ["Ge", 0.3927, 0.1303, 0.0452], ["Si", 0.1308, 0.8736, 0.044], ["Ge", 0.3857, 0.6369, 0.0453], ["Si", 0.6238, 0.3764, 0.0384], ["Ge", 0.8796, 0.1305, 0.0452], ["Si", 0.6287, 0.8814, 0.0433], ["Ge", 0.8916, 0.6266, 0.0449], ["Si", 0.9854, 0.2617, 0.9991], ["Ge", 0.2839, 0.9834, 0.0027], ["Si", 0.0287, 0.7351, 0.9994], ["Ge", 0.2346, 0.5232, 0.0063], ["Si", 0.5227, 0.2291, 0.994], ["Ge", 0.7412, 0.0257, 0.9977], ["Si", 0.496, 0.7732, 0.9995], ["Ge", 0.7844, 0.4859, 0.9983], ["O", 0.3272, 0.4552, 0.8745], ["O", 0.4303, 0.387, 0.6068], ["Y", 0.1694, 0.5843, 0.9044], ["Y", 0.9401, 0.7161, 0.835], ["O", 0.3761, 0.2027, 0.7321], ["O", 0.4756, 0.9614, 0.4887], ["Y", 0.3394, 0.5656, 0.8161], ["O", 0.7263, 0.9537, 0.8108], ["O", 0.5652, 0.6968, 0.9633], ["O", 0.8038, 0.9863, 0.9483], ["O", 0.7486, 0.6771, 0.8534], ["O", 0.1866, 0.7836, 0.7415], ["Y", 0.0599, 0.776, 0.6192], ["Y", 0.4855, 0.2926, 0.8784], ["O", 0.0927, 0.5957, 0.6475], ["O", 0.0126, 0.8735, 0.7994], ["O", 0.2044, 0.0459, 0.7776], ["O", 0.1416, 0.6351, 0.4614], ["Y", 0.2163, 0.0226, 0.532], ["O", 0.5464, 0.8573, 0.6647], ["Y", 0.236, 0.2566, 0.939], ["Y", 0.7693, 0.2303, 0.6929], ["O", 0.3817, 0.5959, 0.7497], ["O", 0.2714, 0.402, 0.7828], ["Y", 0.1895, 0.32, 0.8402], ["O", 0.5664, 0.5659, 0.6889], ["Y", 0.9212, 0.4123, 0.7732], ["O", 0.3931, 0.3755, 0.4687], ["O", 0.8113, 0.7848, 0.6908], ["O", 0.645, 0.5122, 0.5694], ["Y", 0.4681, 0.7421, 0.714], ["O", 0.5201, 0.3581, 0.8073], ["Y", 0.4569, 0.4021, 0.7331], ["Y", 0.7724, 0.7537, 0.9229], ["O", 0.0324, 0.9981, 0.4977], ["O", 0.0821, 0.9, 0.6728], ["O", 0.3517, 0.0276, 0.6522], ["O", 0.6315, 0.7538, 0.7579], ["O", 0.7462, 0.7163, 0.4979], ["Y", 0.2014, 0.5918, 0.7132], ["O", 0.6277, 0.1346, 0.98], ["O", 0.1222, 0.1248, 0.5831], ["Y", 0.4989, 0.3934, 0.5429], ["O", 0.7975, 0.4476, 0.6711], ["O", 0.2514, 0.0409, 0.9509], ["O", 0.9652, 0.8047, 0.9611], ["O", 0.1701, 0.6575, 0.8334], ["Y", 0.2336, 0.9781, 0.709], ["Y", 0.6149, 0.4449, 0.639], ["O", 0.9167, 0.6335, 0.7649], ["O", 0.8906, 0.3617, 0.9781], ["O", 0.1696, 0.91, 0.8789], ["O", 0.4202, 0.9422, 0.737], ["O", 0.6124, 0.1599, 0.8565], ["O", 0.5291, 0.5491, 0.4915], ["O", 0.9903, 0.4827, 0.495], ["O", 0.7617, 0.7335, 0.5802], ["O", 0.4428, 0.2645, 0.9527], ["Y", 0.5812, 0.6973, 0.5456], ["O", 0.9768, 0.5992, 0.8909], ["O", 0.7167, 0.4513, 0.7645], ["O", 0.8889, 0.8583, 0.8821], ["O", 0.8445, 0.231, 0.7578], ["Y", 0.2112, 0.6898, 0.5336], ["O", 0.7616, 0.0372, 0.553], ["O", 0.5027, 0.6336, 0.8463], ["O", 0.9214, 0.9143, 0.606], ["O", 0.2881, 0.4665, 0.957], ["Y", 0.7215, 0.873, 0.6324], ["Y", 0.8017, 0.2298, 0.5638], ["Y", 0.8534, 0.5719, 0.545], ["O", 0.0502, 0.4272, 0.7165], ["O", 0.3208, 0.7002, 0.6629], ["Y", 0.0158, 0.977, 0.914], ["O", 0.4032, 0.9095, 0.8331], ["Y", 0.5585, 0.0545, 0.5444], ["O", 0.5808, 0.2884, 0.6826], ["O", 0.557, 0.8794, 0.5773], ["O", 0.3948, 0.6725, 0.5731], ["O", 0.1245, 0.6308, 0.9813], ["O", 0.6117, 0.2461, 0.5639], ["O", 0.6233, 0.1241, 0.4656], ["O", 0.3721, 0.1017, 0.5648], ["O", 0.9335, 0.0965, 0.8639], ["O", 0.3243, 0.7105, 0.9111], ["O", 0.2986, 0.4282, 0.6892], ["Y", 0.3908, 0.8444, 0.6159], ["O", 0.9241, 0.4096, 0.5756], ["Y", 0.6612, 0.5116, 0.8322], ["Y", 0.9883, 0.4192, 0.6468], ["O", 0.9069, 0.996, 0.735], ["Y", 0.7449, 0.61, 0.7213], ["Y", 0.7456, 0.0212, 0.8771], ["O", 0.8307, 0.3939, 0.8396], ["Y", 0.5093, 0.086, 0.6903], ["O", 0.2081, 0.853, 0.5788], ["Y", 0.4126, 0.0739, 0.7885], ["Y", 0.0096, 0.0685, 0.6387], ["Y", 0.4655, 0.5753, 0.916], ["Y", 0.8708, 0.8755, 0.5391], ["O", 0.6213, 0.8702, 0.895], ["O", 0.1593, 0.3585, 0.6127], ["O", 0.7825, 0.553, 0.9475], ["O", 0.3994, 0.8754, 0.9808], ["Y", 0.2911, 0.5199, 0.6195], ["O", 0.0061, 0.7065, 0.5521], ["O", 0.5979, 0.4414, 0.8945], ["Y", 0.5944, 0.8068, 0.8299], ["O", 0.6007, 0.1102, 0.7552], ["O", 0.7043, 0.0476, 0.6744], ["Y", 0.9802, 0.0799, 0.7945], ["Y", 0.6827, 0.2425, 0.798], ["Y", 0.7197, 0.9397, 0.741], ["Y", 0.1872, 0.2848, 0.7316], ["O", 0.0629, 0.268, 0.7911], ["O", 0.2604, 0.8308, 0.4877], ["Y", 0.3507, 0.901, 0.904], ["O", 0.2328, 0.4988, 0.5479], ["O", 0.2062, 0.2245, 0.4979], ["Y", 0.9849, 0.8159, 0.731], ["O", 0.3028, 0.1984, 0.8753], ["O", 0.8714, 0.8814, 0.4608], ["O", 0.7992, 0.2872, 0.4968], ["O", 0.0981, 0.3774, 0.8998], ["O", 0.8859, 0.2224, 0.636], ["Y", 0.2043, 0.8543, 0.8111], ["Y", 0.9012, 0.4283, 0.9033], ["Y", 0.2814, 0.1968, 0.6201], ["O", 0.0551, 0.1861, 0.9628], ["O", 0.1497, 0.1525, 0.6795], ["Y", 0.1052, 0.3582, 0.5445]]}, "structure_after_r2scan": {"lattice_angstrom": [[11.106, 0.0, 0.0], [0.0, 11.106, 0.0], [0.0, 0.0, 31.218]], "sites_fractional": [["Si", 0.9765, 0.9717, 0.4483], ["Ge", 0.2674, 0.2654, 0.4463], ["Si", 0.0323, 0.5222, 0.4467], ["Ge", 0.2269, 0.754, 0.4364], ["Si", 0.5202, 0.0151, 0.4456], ["Ge", 0.7171, 0.2428, 0.4491], ["Si", 0.4738, 0.4797, 0.4467], ["Ge", 0.7621, 0.7573, 0.4409], ["Si", 0.1281, 0.3795, 0.402], ["Ge", 0.3782, 0.121, 0.402], ["Si", 0.1052, 0.8817, 0.3959], ["Ge", 0.3778, 0.6279, 0.4019], ["Si", 0.6117, 0.3764, 0.4008], ["Ge", 0.8778, 0.1311, 0.4083], ["Si", 0.6219, 0.8773, 0.4003], ["Ge", 0.8843, 0.6174, 0.4009], ["Si", 0.0028, 0.2506, 0.3589], ["Ge", 0.2458, 0.0018, 0.3559], ["Si", 0.9971, 0.7459, 0.3538], ["Ge", 0.2492, 0.5026, 0.3558], ["Si", 0.4991, 0.2475, 0.3557], ["Ge", 0.7521, 0.0049, 0.3578], ["Si", 0.5033, 0.7501, 0.3563], ["Ge", 0.7455, 0.4975, 0.3569], ["Si", 0.1223, 0.125, 0.3113], ["Ge", 0.3778, 0.375, 0.3113], ["Si", 0.1223, 0.625, 0.3113], ["Ge", 0.3778, 0.875, 0.3113], ["Si", 0.6223, 0.125, 0.3113], ["Ge", 0.8778, 0.375, 0.3113], ["Si", 0.6223, 0.625, 0.3113], ["Ge", 0.8778, 0.875, 0.3113], ["Si", 0.0027, 0.0, 0.2668], ["Ge", 0.2472, 0.25, 0.2668], ["Si", 0.0027, 0.5, 0.2668], ["Ge", 0.2472, 0.75, 0.2668], ["Si", 0.5027, 0.0, 0.2668], ["Ge", 0.7472, 0.25, 0.2668], ["Si", 0.5027, 0.5, 0.2668], ["Ge", 0.7472, 0.75, 0.2668], ["Si", 0.1223, 0.375, 0.2223], ["Ge", 0.3778, 0.125, 0.2223], ["Si", 0.1223, 0.875, 0.2223], ["Ge", 0.3778, 0.625, 0.2223], ["Si", 0.6223, 0.375, 0.2223], ["Ge", 0.8778, 0.125, 0.2223], ["Si", 0.6223, 0.875, 0.2223], ["Ge", 0.8778, 0.625, 0.2223], ["Si", 0.0027, 0.25, 0.1779], ["Ge", 0.2472, 0.0, 0.1779], ["Si", 0.0027, 0.75, 0.1779], ["Ge", 0.2472, 0.5, 0.1779], ["Si", 0.5027, 0.25, 0.1779], ["Ge", 0.7472, 0.0, 0.1779], ["Si", 0.5027, 0.75, 0.1779], ["Ge", 0.7472, 0.5, 0.1779], ["Si", 0.1223, 0.125, 0.1334], ["Ge", 0.3778, 0.375, 0.1334], ["Si", 0.1223, 0.625, 0.1334], ["Ge", 0.3778, 0.875, 0.1334], ["Si", 0.6223, 0.125, 0.1334], ["Ge", 0.8778, 0.375, 0.1334], ["Si", 0.6223, 0.625, 0.1334], ["Ge", 0.8778, 0.875, 0.1334], ["Si", 0.0043, 0.9986, 0.0873], ["Ge", 0.2493, 0.2471, 0.088], ["Si", 0.0015, 0.5017, 0.0915], ["Ge", 0.2491, 0.7489, 0.09], ["Si", 0.5045, 0.9993, 0.0885], ["Ge", 0.7444, 0.2499, 0.0872], ["Si", 0.5051, 0.4984, 0.0865], ["Ge", 0.7481, 0.7492, 0.0873], ["Si", 0.1162, 0.3762, 0.048], ["Ge", 0.3833, 0.1233, 0.0423], ["Si", 0.1261, 0.8677, 0.0436], ["Ge", 0.3822, 0.6314, 0.0445], ["Si", 0.6194, 0.3706, 0.038], ["Ge", 0.8778, 0.1245, 0.0435], ["Si", 0.6237, 0.8764, 0.0422], ["Ge", 0.8857, 0.6237, 0.0448], ["Si", 0.9881, 0.2656, 0.0024], ["Ge", 0.2744, 0.9722, 0.9991], ["Si", 0.0242, 0.7277, 0.9992], ["Ge", 0.2289, 0.5185, 0.0062], ["Si", 0.5182, 0.2219, 0.9931], ["Ge", 0.7365, 0.0178, 0.996], ["Si", 0.4911, 0.7649, 0.9981], ["Ge", 0.7807, 0.4788, 0.999], ["O", 0.3276, 0.4225, 0.877], ["O", 0.4288, 0.3711, 0.5974], ["Y", 0.1698, 0.5678, 0.9008], ["Y", 0.9197, 0.6885, 0.834], ["O", 0.3642, 0.1688, 0.7284], ["O", 0.4704, 0.954, 0.4884], ["Y", 0.3445, 0.5152, 0.8138], ["O", 0.7229, 0.9182, 0.8086], ["O", 0.56, 0.6865, 0.9622], ["O", 0.7913, 0.9716, 0.9461], ["O", 0.7338, 0.6543, 0.855], ["O", 0.1717, 0.7478, 0.737], ["Y", 0.0448, 0.7497, 0.6158], ["Y", 0.4796, 0.2672, 0.875], ["O", 0.0778, 0.5721, 0.6454], ["O", 0.0049, 0.835, 0.7971], ["O", 0.1879, 0.0109, 0.7734], ["O", 0.1317, 0.6284, 0.4595], ["Y", 0.2164, 0.0086, 0.5285], ["O", 0.5363, 0.8263, 0.6638], ["Y", 0.235, 0.2573, 0.9356], ["Y", 0.763, 0.1984, 0.6874], ["O", 0.3669, 0.5599, 0.7466], ["O", 0.2614, 0.3575, 0.7819], ["Y", 0.1679, 0.2854, 0.8376], ["O", 0.5538, 0.528, 0.6859], ["Y", 0.9098, 0.3828, 0.7701], ["O", 0.3893, 0.3676, 0.4663], ["O", 0.799, 0.7492, 0.6881], ["O", 0.6468, 0.4926, 0.5674], ["Y", 0.4557, 0.7083, 0.712], ["O", 0.5066, 0.3414, 0.8053], ["Y", 0.4437, 0.371, 0.727], ["Y", 0.7578, 0.7407, 0.9232], ["O", 0.0306, 0.9906, 0.4957], ["O", 0.0673, 0.8716, 0.6692], ["O", 0.3417, 0.9994, 0.6485], ["O", 0.6189, 0.7191, 0.7561], ["O", 0.7375, 0.709, 0.4948], ["Y", 0.1903, 0.5601, 0.7088], ["O", 0.6262, 0.1306, 0.9797], ["O", 0.1203, 0.1053, 0.5794], ["Y", 0.5296, 0.3626, 0.5367], ["O", 0.7886, 0.4126, 0.668], ["O", 0.2327, 0.014, 0.9466], ["O", 0.9579, 0.7945, 0.9607], ["O", 0.1806, 0.617, 0.8303], ["Y", 0.2192, 0.9464, 0.7048], ["Y", 0.6058, 0.4068, 0.6348], ["O", 0.9001, 0.6026, 0.7623], ["O", 0.8897, 0.3588, 0.9795], ["O", 0.1602, 0.8638, 0.8758], ["O", 0.3996, 0.9047, 0.7339], ["O", 0.6153, 0.1428, 0.8517], ["O", 0.5296, 0.5344, 0.4902], ["O", 0.9794, 0.4653, 0.4903], ["O", 0.7543, 0.7108, 0.577], ["O", 0.4408, 0.2542, 0.9506], ["Y", 0.5751, 0.677, 0.5437], ["O", 0.9764, 0.5909, 0.8916], ["O", 0.7067, 0.4172, 0.7626], ["O", 0.8768, 0.8354, 0.8805], ["O", 0.827, 0.1994, 0.754], ["Y", 0.2005, 0.6807, 0.5311], ["O", 0.7597, 0.0251, 0.5436], ["O", 0.4963, 0.6042, 0.8451], ["O", 0.906, 0.892, 0.6031], ["O", 0.2799, 0.4551, 0.9576], ["Y", 0.7136, 0.8418, 0.6318], ["Y", 0.8032, 0.2089, 0.5624], ["Y", 0.8449, 0.549, 0.5413], ["O", 0.0428, 0.3993, 0.7134], ["O", 0.3128, 0.67, 0.6594], ["Y", 0.0139, 0.9447, 0.9102], ["O", 0.3909, 0.8792, 0.8302], ["Y", 0.5561, 0.0355, 0.5459], ["O", 0.5714, 0.2547, 0.6816], ["O", 0.5532, 0.8613, 0.5767], ["O", 0.3876, 0.6573, 0.5692], ["O", 0.1207, 0.625, 0.981], ["O", 0.6203, 0.2236, 0.5767], ["O", 0.6075, 0.1249, 0.4644], ["O", 0.3703, 0.0924, 0.5621], ["O", 0.9345, 0.0672, 0.861], ["O", 0.3273, 0.6862, 0.9115], ["O", 0.2891, 0.3936, 0.6842], ["Y", 0.3822, 0.8179, 0.6143], ["O", 0.9197, 0.387, 0.5717], ["Y", 0.6585, 0.4853, 0.8304], ["Y", 0.9823, 0.3933, 0.6437], ["O", 0.8948, 0.9587, 0.7336], ["Y", 0.7316, 0.5753, 0.7183], ["Y", 0.7419, 0.9989, 0.8731], ["O", 0.845, 0.4008, 0.8376], ["Y", 0.498, 0.0501, 0.6884], ["O", 0.197, 0.8338, 0.578], ["Y", 0.3897, 0.0384, 0.7851], ["Y", 0.0077, 0.0416, 0.6328], ["Y", 0.4654, 0.5488, 0.9153], ["Y", 0.8606, 0.8544, 0.5359], ["O", 0.609, 0.8548, 0.8922], ["O", 0.1551, 0.3375, 0.6088], ["O", 0.7735, 0.5428, 0.9477], ["O", 0.3935, 0.8648, 0.9789], ["Y", 0.2884, 0.4983, 0.6134], ["O", 0.9942, 0.6903, 0.5479], ["O", 0.5978, 0.4133, 0.8917], ["Y", 0.5816, 0.7798, 0.8288], ["O", 0.5798, 0.0663, 0.7545], ["O", 0.6945, 0.0162, 0.6726], ["Y", 0.9722, 0.0425, 0.7911], ["Y", 0.6586, 0.2145, 0.7894], ["Y", 0.7084, 0.9048, 0.7394], ["Y", 0.1754, 0.2519, 0.729], ["O", 0.0483, 0.2328, 0.7865], ["O", 0.2519, 0.8251, 0.4861], ["Y", 0.3411, 0.875, 0.9014], ["O", 0.2087, 0.4942, 0.547], ["O", 0.2027, 0.2129, 0.4946], ["Y", 0.9726, 0.7797, 0.7284], ["O", 0.2942, 0.1735, 0.8718], ["O", 0.8676, 0.8747, 0.4586], ["O", 0.7305, 0.306, 0.5011], ["O", 0.0916, 0.3641, 0.8969], ["O", 0.8834, 0.1942, 0.6313], ["Y", 0.197, 0.8089, 0.8073], ["Y", 0.8978, 0.4225, 0.9034], ["Y", 0.2767, 0.1779, 0.618], ["O", 0.0692, 0.1978, 0.9677], ["O", 0.1407, 0.1241, 0.6757], ["Y", 0.1011, 0.3426, 0.5412]]}, "definitions": "The barrier for holes is the channel's valence edge less the insulator's, and that for electrons is the insulator's conduction edge less the channel's. By our own rule, the glass's valence edge passes over one filled level for every 20 anions, which in oxides usually puts it 0.2 to 0.7 eV under the highest, and with nitrogen can put it further. Its conduction edge passes over up to as many empty levels that are spread over fewer than ten atoms.", "run_times": ["r²SCAN and HSE06 on the channel's crystal in our DFT code (8 atoms): 40 s on 16 vCPUs (AMD EPYC).", "melt, quench and vibrations of the glass with PET-MAD, 6 runs (100 atoms): 794 to 1,457 s each on 4 vCPUs (AMD EPYC, Intel Xeon).", "r²SCAN relaxation of the glass in our DFT code, 6 runs (100 atoms): 71 to 793 s each on 16 vCPUs (AMD EPYC, Intel Xeon).", "levels of the glass in our DFT code, once with HSE06 and twice with dielectric-dependent PBE0, 6 runs (100 atoms): 268 to 374 s each on 16 vCPUs (AMD EPYC, Intel Xeon).", "melt and quench of the insulator on the channel with PET-MAD, 10 runs (219 atoms): 549 to 1,257 s each on 16 vCPUs (AMD EPYC, Intel Xeon).", "r²SCAN relaxation of the stack in our DFT code, 10 runs (219 atoms): 141 to 454 s each on 16 vCPUs (AMD EPYC, Intel Xeon)."]}